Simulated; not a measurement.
{"formula": "CaP3", "space_group": "C2/m", "property": "band gap under pressure", "method": {"name": "r²SCAN, from cells of slightly less and more volume with the shape and atoms relaxed, at 0 K", "program": "dft", "known_error": "In our tests of r²SCAN on nine mostly stiff crystals without moments, the gap's dE/d ln V was on average 1.0 eV from the measured one and its dE/dP 7 meV per GPa, though a soft crystal's error per GPa can be many times that."}, "caution": "The crystal's structure or ground state is in some doubt; see the notes after the results.", "values": {"gap_slope_with_pressure_meV_per_GPa": -50.9, "gap_slope_with_log_volume_eV": 2.91, "least_direct_gap_slope_with_log_volume_eV": 2.15, "hydrostatic_bulk_modulus_GPa": 57.1}, "structure": {"cell": {"a": 11.104, "b": 7.363, "c": 4.342, "beta": 112.33}, "sites": [["Ca", "4i", 0.1823, 0, 0.0491], ["P", "4i", 0.3994, 0, 0.8042], ["P", "8j", 0.0934, 0.2541, 0.4671]], "relaxed_in": "r²SCAN", "starting_structure": "a calculated one from the Alexandria database"}, "ground_state": {"method": "r²SCAN", "program": "dft", "energy_above_hull_meV_per_atom": 34, "band_gap_eV": 0.57, "magnetic_order": "none"}, "notes_on_the_results": {"notes": ["With 2% less and more volume (steps of 0.02 in ln V), and the shape and atoms relaxed, the pressure changes by +1.20 and −1.09 GPa, which is a bulk modulus of 57.1 GPa. Each 1% of volume changes a by 0.35%, b by 0.28% and c by 0.32%, and the angles too.", "The r²SCAN gap changes by −58 meV when squeezed and by +58 meV when stretched, so dE/d ln V is 2.91 eV and dE/dP is −50.9 meV per GPa.", "The least direct gap changes by −43 meV when squeezed and by +43 meV when stretched, so its dE/d ln V is 2.15 eV and its dE/dP is −37.6 meV per GPa.", "The remaining notes are on the crystal's structure and ground state.", "The crystal lies 34 meV per atom above another structure of this formula, one from the Materials Project in space group P-1.", "At its size, the gap in r²SCAN is typically 20 to 40% too narrow, by our tests, and can be under half the real one."]}, "run_times": {"this_property": ["r²SCAN relaxation in a fixed cell, 7 runs (8 atoms, 288 k-points): from 5 s (3 steps) to 15 s (6 steps) on 16 vCPUs, summing to 74 s.", "r²SCAN single point with band energies, 3 runs (8 atoms, 135 k-points): from 13 s to 14 s (both of those: bands at 71 k-points) on 4 vCPUs (Intel Xeon), summing to 41 s.", "Together these used 22 vCPU-minutes."]}}